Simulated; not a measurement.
{"formula": "LiCo5Al6", "space_group": "Cmmm", "property": "relaxed structure and formation energy", "method": {"name": "r²SCAN", "program": "dft", "known_error": "On magnetic metals in our tests, it missed measured formation enthalpies by 0.08 eV per atom and volumes by 2% on average. Its competing phases and elements may have used any of our builds. Put on one zero, their energies agreed within 0.13 meV per atom in nine of ten, but about one magnetic run in fifty ended in another state."}, "notes": ["A learned potential took the relaxation's first steps, and DFT finished it. No distortion of lower symmetry was looked for, except any that an order of spins or orbitals brings, so the crystal may be unstable against one.", "The hull is built from a list of measured and predicted phases of these elements, in the same method. Most of those were relaxed by a learned potential and then loosely by DFT, which in a few left the potential's cell as it was.", "In our tests the cohesive energies of 22 transition metals missed by 0.4 eV per atom on average, and a compound carries its elements' errors in proportion.", "The states at the Fermi level are averaged over about 0.1 eV.", "A label such as Co1 counts that element's sites, in the structure's order.", "The formation energy is relative to bcc Li, ferromagnetic fcc Co (lower in r²SCAN than its usual form) and fcc Al.", "Our list of phases has no other structure of this formula, so none was compared.", "r²SCAN puts the magnetic metals Cr, Fe and Co too low in energy beside many of their compounds, so one that has been made can seem unstable, most of all where that element is among its competing phases. In our tests, the formation energies of CoSb, Co₂P, Zr₂Co, HfCo₂, FeGe, FeSi and Cr₃Si lay about 0.1 to 0.2 eV per atom above measured ones, but those of Pt's alloys with Cr or Fe (CrPt₃, FePt, FePt₃ and Fe₃Pt) lay about as far below.", "r²SCAN can give a metal moments that are too large, or that the real one lacks, and can choose the wrong order."], "caution": "Some of these results are doubtful; see the notes after them.", "values": {"formation_energy_eV_per_atom": -0.447, "energy_above_hull_meV_per_atom": 35, "cohesive_energy_eV_per_atom": 4.34, "band_gap_eV": 0.0, "states_at_fermi_level_per_eV_per_atom": 0.34, "unenhanced_sommerfeld_coefficient_mJ_per_K2_per_mol_of_atoms": 0.8, "density_g_per_cm3": 5.5, "volume_Å3_per_atom": 11.65, "magnetic_order": "ferrimagnetic", "kind_of_order_is_decided_in_this_method": false, "net_moment_μB_per_formula_unit": 0.74, "dimensions_of_bonding": 3, "is_polar": false, "nearest_neighbours_Å": {"Co–Al": 2.44, "Li–Al": 2.49}, "neighbours": {"Li": "8 Al (4 at 2.49 and 4 at 2.52 Å) and 6 Co (2 at 2.80 and 4 at 2.88 Å)", "Co1": "8 Al (4 at 2.46 and 4 at 2.50 Å), 2 Li at 2.80 Å and 4 Co at 2.87 Å", "Co2": "8 Al (2 at 2.46, 4 at 2.48 and 2 at 2.49 Å), 4 Co (2 at 2.80 and 2 at 2.89 Å) and 2 Li at 2.88 Å", "Co3": "8 Al (2 at 2.44, 2 at 2.45 and 4 at 2.46 Å) and 6 Co (2 at 2.80, 2 at 2.87 and 2 at 2.91 Å)", "Al1": "6 Co (2 at 2.44, 2 at 2.46 and 2 at 2.49 Å), 2 Li at 2.49 Å and 6 Al (1 at 2.75, 1 at 2.85 and 4 at 2.91 Å)", "Al2": "7 Co at 2.45 to 2.50 Å, 1 Li at 2.52 Å and 6 Al at 2.76 to 2.91 Å"}, "lowest_mixture_of_other_formulas": [{"formula": "CoAl", "space_group": "Pm-3m", "share_of_atoms": 0.811, "formation_energy_eV_per_atom": -0.537, "structure_is_from": "the Materials Project"}, {"formula": "Li5Al4", "space_group": "P-3m1", "share_of_atoms": 0.15, "formation_energy_eV_per_atom": -0.198, "structure_is_by_analogy": true}, {"formula": "Co2Al5", "space_group": "P6_3/mmc", "share_of_atoms": 0.039, "formation_energy_eV_per_atom": -0.408, "structure_is_from": "the Materials Project"}], "energy_above_that_mixture_meV_per_atom": 35}, "structure": {"cell": {"a": 4.074, "b": 12.243, "c": 5.608}, "sites": [["Li", "2a", 0, 0, 0], ["Co", "2d", 0, 0, 0.5], ["Co", "4i", 0, 0.3336, 0], ["Co", "4j", 0, 0.3351, 0.5], ["Al", "4l", 0, 0.5, 0.2544], ["Al", "8n", 0, 0.1699, 0.2535]], "relaxed_in": "r²SCAN", "before_relaxation": {"source": "a calculated one from the Alexandria database", "space_group": "Cmmm", "cell": {"a": 4.083, "b": 12.281, "c": 5.69}, "sites": [["Li", "2a", 0, 0, 0], ["Co", "2d", 0, 0, 0.5], ["Co", "4i", 0, 0.3335, 0], ["Co", "4j", 0, 0.335, 0.5], ["Al", "4l", 0, 0.5, 0.2521], ["Al", "8n", 0, 0.1693, 0.2518]]}}, "notes_on_the_results": {"notes": ["The relaxed crystal is itself among the listed phases, one from Alexandria.", "The magnetic order is undecided, since the lowest states are too close to rank with confidence."]}, "run_times": {"relaxation_and_ground_state": ["The learned potential PET-OMat, first guess at the structure, which DFT may not use (12 atoms): 4 s on 4 vCPUs (AMD EPYC).", "r²SCAN single point, 3 runs (12 atoms): from 9 s (320 k-points, light settings) to 40 s (576 k-points, spin-polarised) on 4 vCPUs (Intel Xeon), summing to 75 s.", "r²SCAN single point, 36 runs (spin-polarised): from 7 s (12 atoms, 420 k-points, light settings) to 79 s (24 atoms, 288 k-points) on 16 vCPUs (Intel Xeon), summing to 16 min.", "r²SCAN relaxation (12 atoms, 270 k-points, spin-polarised, 5 steps): 27 s on 4 vCPUs (Intel Xeon 6975P-C).", "r²SCAN relaxation, 5 runs (24 atoms, spin-polarised): from 39 s (140 k-points, 6 steps) to 1.7 min (150 k-points, 5 steps) on 16 vCPUs (Intel Xeon), summing to 6.3 min.", "r²SCAN single point with band energies (12 atoms, 576 k-points, bands at 261 k-points, spin-polarised): 56 s on 4 vCPUs (AMD EPYC 9R45).", "Together these used 6.1 vCPU-hours."]}}